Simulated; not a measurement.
{"formula": "LiZrNiAl", "space_group": "F-43m", "property": "band gap", "method": {"name": "HSE06, without phonons or spin–orbit coupling, but for the values that name the coupling", "program": "dft", "known_error": "In our tests on eight compounds of Cr, Fe, Co or Ni without moments, HSE06's gap was always wider than the measured one, by 0.5 to 2.3 eV, about as much as it lay above plain r²SCAN's."}, "notes": ["HSE06's band edges were sought on its k-mesh, at points where the ground state's bands lie at or near their edges, and where its own levels pointed to a narrower gap. So a place that symmetry doesn't fix is usually taken from those bands, and is only rough.", "Coordinates of k are in the reciprocal axes of the conventional cell."], "structure": {"cell": {"a": 6.128}, "sites": [["Li", "4a", 0, 0, 0], ["Zr", "4c", 0.25, 0.25, 0.25], ["Ni", "4b", 0.5, 0.5, 0.5], ["Al", "4d", 0.75, 0.75, 0.75]], "relaxed_in": "r²SCAN", "starting_structure": "a calculated one from the Alexandria database"}, "values": {"band_gap_eV": 1.1, "gap_type": "indirect", "valence_top_at": "near k = (0.36, 0.36, 0)", "conduction_bottom_at": "near k = (0.86, 0, 0)", "least_direct_gap_eV": 1.31, "least_direct_gap_at": "X", "band_gap_with_spin_orbit_eV": 1.05}, "ground_state": {"method": "r²SCAN", "program": "dft", "energy_above_hull_meV_per_atom": 0, "band_gap_eV": 0.88, "magnetic_order": "none"}, "notes_on_the_results": {"notes": ["The gap with spin–orbit coupling is HSE06's, less the 0.05 eV that the coupling takes from the gap in r²SCAN on this structure."]}, "run_times": {"this_property": ["HSE06 single point with band energies (4 atoms, 7×7×7 k-mesh, bands at 5 k-points): 10 s on 16 vCPUs (AMD EPYC).", "r²SCAN+SOC single point with band energies (4 atoms, 7×7×7 k-mesh, with a search for the band edges over many further k-points): 9 s on 4 vCPUs (AMD EPYC).", "Together these used 3.3 vCPU-minutes.", "Of these, the runs added for a study of the band edges with spin–orbit coupling (methods run: r²SCAN+SOC) used 36 vCPU-seconds.", "A calculation may also rest on runs that weren't added for it."]}}